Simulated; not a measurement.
{"molecule": "CF3COF", "what": "The cross section and rate for the ionisation of trifluoroacetyl fluoride by electrons, with its polarisability, in the gas", "formula": "C2F4O", "smiles": "FC(F)(F)C(F)=O", "about": "Each species is calculated as one molecule in vacuum, in its lowest form found. Molecules are chosen to fill series, and some have never been made.", "series": ["The ions of the trifluoromethyl compounds CF3X, in the gas", "The ions of perfluorinated carbonyl compounds, in the gas"], "method": {"structure": "The lowest form found of the neutral, a singlet, from starts that the learned potential OrbMol-v2 proposed. It was relaxed in ωB97X-D3(BJ), in PySCF.", "cross_section": "The binary-encounter-Bethe (BEB) model of Kim and Rudd (Phys. Rev. A 50, 3954), a formula with no fitted constant, on the binding and kinetic energies of Hartree–Fock orbitals from PySCF 2.15.1. Those are in def2-TZVP. The level with the largest share (100%) of the orbital that ωB97X-D3(BJ)'s ion lacks is moved to ωB97M-V's vertical ionisation energy, as is any that lies above that, and the others keep Hartree–Fock's energies, which are often too deep. The rates depend strongly on those levels, so they're rougher than the peak. It's the total over all the ions that a collision gives, but leaves out excitation followed by autoionisation. Orbitals of like energies are listed together.", "on_G₀W₀'s_levels": "The same sum, on ωB97X-D3(BJ)'s orbitals in that basis, with their binding energies from PySCF's G₀W₀ (density-fitted, by analytic continuation), and with no level moved. Each estimates a band of the photoelectron spectrum, without spin–orbit coupling, though beyond about 20 eV a real band often breaks up into satellites. Levels that DFT puts deeper than 40 eV only keep DFT's energies, and are marked so. A level's make-up is Löwdin's, in the free atoms' orbitals.", "dipole_and_polarisability": "ωB97M-V without its VV10 term, in PySCF, with all electrons in x2c-TZVPPall and diffuse functions. The polarisability is the electronic part alone, from the dipole in small static fields."}, "checks_against_measurements": ["On 13 measured peak cross sections of main-group molecules (etchants, CO2 and halides of Si, Ga, Ge and Sn), BEB on Hartree–Fock's levels is off by a mean of 1.54 Å² (20.6%), and it misses the limits that were set beforehand (20% in values, 50% in their differences, and 85% of those with the right sign). Its mean signed error is -9.8%, and its largest is 3.71 Å². Its differences between related molecules are 38% off, and 10 of the 11 that are clearly not zero have the right sign. On those 13, BEB on G₀W₀'s levels is off by 22.7%, and misses the limits too. On 7 more (alcohols, oxides of nitrogen and C2H2), which are too few to judge, the two are off by 12.5% and 20.6%, or 16.1% and 19.5% with a rough value for SiMe4.", "The rates, and the cross sections away from the peak, aren't checked.", "On 240 measured photoelectron bands up to 20 eV, of 50 small closed-shell molecules with no metal (matched in order), G₀W₀ is off by a mean of 0.24 eV (1.6%) and at most 1.0 eV, which passes the limit of 3% that was set beforehand. On 58 measured first bands of closed shells, many with heavy atoms, G₀W₀ is off by a mean of 0.15 eV (1.3%) and at most 0.5 eV, which passes the limit of 3% that was set beforehand. Radicals' aren't checked.", "On 16 measured polarisabilities (of hydrides, halides, three metallocenes and OsO4), ωB97M-V is off by a mean of 0.31 Å³ (3.6%), which passes the limit of 6% that was set beforehand, as do its trends. Its mean signed error is -2.2%, and its largest is 0.93 Å³. Its differences between related molecules are 11% off, and 23 of the 23 that are clearly not zero have the right sign."], "vertical_ionisation_energy_eV": {"ωB97M-V": 12.89, "PBE0-D3(BJ)": 12.72, "r²SCAN-D4": 12.45, "B2GP-PLYP-D3(BJ)": 13.11, "CCSD(T)": 13.1}, "Hartree–Fock_orbitals_[binding_eV,kinetic_eV,electrons]": [[14.7, 71.9, 2, "moved to the ionisation energy"], [16.1, 60.9, 2], [17.6, 80.4, 2], [18.7, 94.9, 2], [19.2, 91.1, 4], [20.2, 83.7, 6], [21.0, 76.3, 4], [23.6, 74.3, 6], [25.5, 74.2, 2], [29.0, 67.8, 2], [40.4, 77.7, 2], [45.9, 102.9, 6], [48.3, 90.6, 2], [313.4, 436.3, 4], [561.5, 794.4, 2], [717.8, 1013.4, 8]], "BEB_cross_section_Å²": {"15 eV": 0.0916, "20 eV": 0.504, "30 eV": 2.52, "50 eV": 5.26, "70 eV": 6.58, "100 eV": 7.3, "200 eV": 6.94, "500 eV": 4.7, "1000 eV": 3.02}, "its_peak": {"eV": 124, "Å²": 7.41}, "BEB_rate_coefficient_for_Maxwellian_electrons_m³_per_s": {"kT = 2 eV": {"value": 1.5e-17, "with_the_methods'_highest_and_lowest_ionisation_energies": [1.3e-17, 1.8e-17]}, "kT = 3 eV": {"value": 2.2e-16, "with_the_methods'_highest_and_lowest_ionisation_energies": [2.1e-16, 2.5e-16]}, "kT = 5 eV": {"value": 2.7e-15, "with_the_methods'_highest_and_lowest_ionisation_energies": [2.6e-15, 2.8e-15]}, "kT = 10 eV": {"value": 2.5e-14, "with_the_methods'_highest_and_lowest_ionisation_energies": [2.4e-14, 2.5e-14]}}, "on_G₀W₀'s_levels": {"G₀W₀_levels_[binding_eV,kinetic_eV,electrons,make-up]": [[13.2, 74.3, 2, "68% O 2p, 20% F 2p"], [15.2, 70.7, 2, "53% O 2p, 34% F 2p"], [15.6, 85.5, 2, "69% F 2p"], [16.3, 96.8, 2, "100% F 2p"], [16.9, 91.6, 4, "96% F 2p"], [17.8, 84.8, 6, "92% F 2p"], [18.5, 75.8, 2, "49% O 2p, 26% F 2p"], [18.8, 67.7, 2, "64% F 2p, 24% C 2p"], [21.4, 75.5, 6, "68% F 2p"], [23.0, 77.0, 2, "59% F 2p"], [25.9, 69.1, 2, "28% F 2p, 27% C 2p"], [34.8, 79.6, 2, "53% O 2s, 21% C 2p"], [39.5, 105.3, 4, "81% F 2s"], [40.2, 98.0, 2, "73% F 2s"], [40.6, 88.8, 2, "67% F 2s, 22% C 2s", "DFT's"], [286.6, 435.7, 4, "100% C 1s", "DFT's"], [524.7, 793.7, 2, "100% O 1s", "DFT's"], [675.8, 1012.8, 8, "100% F 1s", "DFT's"]], "BEB_cross_section_Å²": {"15 eV": 0.0729, "20 eV": 0.895, "30 eV": 3.44, "50 eV": 6.53, "70 eV": 7.93, "100 eV": 8.63, "200 eV": 8.04, "500 eV": 5.37, "1000 eV": 3.43}, "its_peak": {"eV": 117, "Å²": 8.7}, "BEB_rate_coefficient_for_Maxwellian_electrons_m³_per_s": {"kT = 2 eV": 1.9e-17, "kT = 3 eV": 3.2e-16, "kT = 5 eV": 3.8e-15, "kT = 10 eV": 3.3e-14}, "agreement": "Its first level, at 13.18 eV, is 2% above ωB97M-V's vertical ionisation energy. Its peak is 17% above that on Hartree–Fock's levels, and its rate at kT = 3 eV is 42% above theirs."}, "in_ωB97M-V": {"dipole_moment_D": 0.7, "mean_polarisability_Å³": 4.79}, "atoms_in_ωB97X-D3(BJ)_Å": "F 0.000 0.000 0.000; C 0.673 1.093 0.328; F 0.149 2.138 -0.319; F 0.556 1.301 1.642; C 2.165 0.936 -0.049; F 2.828 2.042 0.287; O 2.663 0.000 -0.552", "run_times": ["ωB97X-D3(BJ) relaxations of a neutral species, with its vibrations, and its single points in four functionals and with spin–orbit coupling, and its ions at that structure, its Hartree–Fock orbitals and its dipole in small fields, in PySCF (7 atoms): 361 s on 4 vCPUs (AMD EPYC).", "ωB97X-D3(BJ) single points of a neutral and its cation, with the neutral's Hartree–Fock orbitals and G0W0 levels, in PySCF (7 atoms): 34 s on 4 vCPUs (AMD EPYC)."]}